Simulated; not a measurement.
{"formula": "NaSbS2", "space_group": "C2/c", "property": "point defect", "of": {"defect": "Sb on S's site"}, "method": {"name": "r²SCAN supercell at one k-point, searched from several starting structures in PBEsol, corrected for its size, and set against HSE06's band edges", "program": "VASP 6.6.1, with our DFT code for the band edges and the permittivity, and pydefect 0.10.1 for the correction", "known_error": "This sort of defect wasn't checked systematically, but donors' levels deeper than 0.1 eV were 0.4 eV from measured ones on average, and anion vacancies' 0.6 eV; formation energies were 0.5 eV off for Schottky and Frenkel pairs, nearly all in halides, and a like calculation of neutral oxygen vacancies was 0.8 eV off."}, "notes": ["Only the nearest neighbours are listed, so longer bonds may be left out.", "The remaining notes are on the crystal's structure and ground state.", "The gap in r²SCAN is typically 20 to 30% too narrow, by our tests."], "caution": "Some of these results are doubtful; see the notes after them.", "values": {"host_band_gap_eV": 1.57, "stable_charges": null, "transition_levels": [{"charges": "+3/+1", "above_valence_band_eV": null, "below_conduction_band_eV": null}, {"charges": "+1/0", "above_valence_band_eV": null, "below_conduction_band_eV": null}, {"charges": "0/-1", "above_valence_band_eV": 0.26, "below_conduction_band_eV": 1.31}], "formation_energy_with_fermi_level_at_valence_band_top_eV": {"+3": 1.23, "+2": 1.59, "+1": null, "0": 1.92, "-1": 2.19}, "formation_energy_with_fermi_level_in_mid_gap_eV": 1.4, "growth_for_these_energies": {"favours_the_defect": "most", "chemical_potentials_from_elements_at_0_K_eV": {"Sb": 0.0, "S": -0.78}, "in_equilibrium_with": ["elemental Sb", "solid Na₃SbS₃ (structure by analogy)"]}, "opposite_growth": {"chemical_potentials_from_elements_at_0_K_eV": {"Sb": -1.09, "S": 0.0}, "in_equilibrium_with": ["elemental S", "solid Na₃SbS₄"], "adds_to_formation_energy_eV": 1.86}, "unpaired_electrons": {"+3": 0, "+1": 0, "0": 1, "-1": 0}}, "structure": {"cell": {"a": 8.285, "b": 8.328, "c": 6.863, "beta": 124.58}, "sites": [["Na", "4e", 0, 0.1343, 0.25], ["Sb", "4e", 0, 0.6015, 0.25], ["S", "8f", 0.2213, 0.4114, 0.2407]], "relaxed_in": "r²SCAN", "starting_structure": "a measured one from the Crystallography Open Database"}, "ground_state": {"method": "r²SCAN", "program": "our DFT code", "energy_above_hull_meV_per_atom": 0, "magnetic_order": "none"}, "notes_on_the_results": {"notes": ["Charges from +3 to −1 were calculated, in a supercell of 48 atoms whose images lie 10.8 Å apart. There, at one mean-value k-point, away from Γ, VASP relaxed 18 defect structures with PBEsol, and then, with r²SCAN, the best at each charge that the defect held. A relaxation stops, often at its first step in the second functional, once it is predicted to gain under 4 meV more in the first or 8 meV in the second, and that gain is counted. One that runs out of steps may have up to 50 meV left. The size correction (after Kumagai and Oba) uses a static permittivity of 9 to 54 by axis. Of two sites it is on the one that is lowest at a charge of −1, by 0.07 eV in PBEsol. Its other charges were started only there, and on another site its levels may differ.", "Aligned by the mean electrostatic potential, HSE06's valence-band top lies 0.24 eV below r²SCAN's, and its conduction-band bottom 0.16 eV above r²SCAN's, whose gap is 1.18 eV with the supercell's settings. These values leave out spin–orbit coupling, which narrows the ground state's gap by 0.05 eV. Unless it is said below, a deep level stays put while those edges move, so its depth changes by that edge's shift.", "At a charge of 0 the hole has a wide orbital made of the band's own states, so that hole's energy is counted from the valence-band top, and moves with it from r²SCAN to HSE06.", "At a charge of −1, it has 3 Sb at 2.78 to 3.20 Å and 3 Na at 3.02 to 3.18 Å, where S had 2 Sb at 2.45 to 2.78 Å and 3 Na at 2.92 to 2.97 Å, and lies 0.3 Å off the site. At a charge of 0, with one unpaired electron, it has 3 Sb at 2.82 to 3.18 Å and 3 Na at 3.04 to 3.31 Å, where S had 2 Sb at 2.45 to 2.78 Å and 3 Na at 2.92 to 2.97 Å, and lies 0.4 Å off the site. At a charge of +3, it has 2 S at 2.45 to 2.51 Å and 1 Sb at 2.85 Å, where S had 2 Sb at 2.45 to 2.78 Å and 3 Na at 2.92 to 2.97 Å (of which 3 Na are now 3.16 to 4.33 Å away and 1 Sb is now 3.25 Å away), and lies 1.7 Å off the site, and one Sb atom has moved 1.5 Å away from the defect's site.", "At a charge of +1 it or the atoms near it can rearrange, but the best such structure that was found misses being stable by 0.20 eV where it comes nearest: it has 1 S at 2.56 Å, 2 Sb at 2.75 to 3.02 Å and 1 Na at 3.08 Å, where S had 2 Sb at 2.45 to 2.78 Å and 3 Na at 2.92 to 2.97 Å (of which 2 Na are now 3.55 to 3.69 Å away), and lies 0.8 Å off the site, and one Sb atom has moved 1.0 Å away from the defect's site.", "The following capture's numbers are only for information, and aren't settled, since a carrier has a wide orbital, which so small a cell confines. At a charge of 0 the defect can capture an electron from the conduction-band bottom, which frees 1.31 eV. The atoms then move, by 2.8 amu^½ Å in mass-weighted distance, and give 0.28 eV to phonons, so the emission peaks at 1.03 eV. Of that relaxation, 0.14 eV is the correction for the cell's size, mostly for the ions' polarisation beyond it. The motion and its forces are only those within the cell. By the forces that set off that motion, the phonons' mean energy is 23 meV, and so the Huang–Rhys factor is 12. That makes the band 0.19 eV wide at half its height in the cold, and 0.29 eV at 300 K. The two states' parabolas cross 0.96 eV up, which is the classical barrier to capture without light. Any error in HSE06's gap passes into these energies.", "The closed shell at a charge of +1 came out unstable beside a stable open one, from whose structure it wasn't started. So a lower form or spin of it may have been missed, and its energy and levels aren't settled.", "These numbers aren't settled, and are only for information. The charges that came out stable are +3, 0 and −1. With the Fermi level at the valence-band top, the formation energy came out at 1.89 eV at a charge of +1. Counted from the valence-band top, the runs put the level (+3/0) at 0.23 eV.", "The remaining notes are on the crystal's structure and ground state.", "The crystal's relaxation began in space group P-1 with 8 atoms in the primitive cell, and ended within 0.03 Å of the higher symmetry of space group C2/c."]}, "run_times": {"this_property": ["Our DFT code, r²SCAN single point, 2 runs (8 atoms): 5 s (4×4×4 k-mesh) and 21 s (240 k-points) on 4 vCPUs (Intel Xeon 6975P-C).", "Our DFT code, r²SCAN single point with band energies, 2 runs (8 atoms): 7 s (100 k-points, bands at 4 k-points) and 15 s (4×4×4 k-mesh, bands at 198 k-points) on 4 vCPUs (Intel Xeon 6975P-C).", "Our DFT code, HSE06 single point with band energies (8 atoms, 100 k-points, bands at 2 k-points): 1.7 min on 16 vCPUs (AMD EPYC).", "Our DFT code, r²SCAN DFPT Γ-point phonons, permittivity and Born charges with their ground state (8 atoms, 150 k-points, 448-point k-mesh for the density and further k-points of its own for the field's response): 2.0 min on 16 vCPUs (AMD EPYC).", "pydefect, finite-size charge corrections, 21 runs: 2 to 3 s each on 4 vCPUs (AMD EPYC), summing to 49 s.", "Its runs, timed or not, include those on the perfect crystal, and any on an element, but not those behind its hull of competing phases."]}}